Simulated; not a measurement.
{"formula": "K2BaPb4", "space_group": "C2/c", "property": "orbital make-up of the electronic states", "method": {"name": "r²SCAN, with Löwdin's projections of the states", "program": "our DFT code", "known_error": "In our tests on 61 crystals, our DFT code and VASP agreed within 0.05 eV on a centre and 1 point on a share nine times in ten, but another choice of orbitals often changes a share by 10 to 60% of itself, and typically moves a centre by 0.1 eV, or by 0.3 for an early metal's d and 0.7 for a metal's p."}, "notes": ["Our DFT code projects the states on free atoms' orbitals, made orthogonal by Löwdin's method, and our own script averages over energy, so counts and shares are approximate.", "A shell's centre is the mean energy of the middle 80% of its filled states, over all its element's atoms, and its marks are the means around their 10% and 90% points. Its count includes its share of the bonds, so a formally empty shell has one too.", "Energies are from the Fermi level, and states are counted down to −17 eV. A shell may have gaps between its marks, so its centre is a mean and needn't be a level. Weight in a distant band can pull a mark far out, and the centre too.", "Densities of states are of both spins, and are converged to about 5%, except beside narrow peaks and in dips. Those at the Fermi level are averaged over about 0.1 eV, so beside a steep edge they take in its tail.", "The empty d shell of K isn't projected on, though those of Ca, Sr and Ba are. So the other atoms' figures take in part of that weight, and can read up to about a fifth higher than they would beside one of those three.", "The rest of the states lies in shells that aren't named, such as most elements' outer s, or in no orbital, as between the atoms. Most metals' empty p shells aren't projected on, so their neighbours' counts and shares take in part of that weight.", "The empty d shell of Ba is projected on for the shares, and not for the counts.", "The d shell of Ba is wide enough to take in part of the neighbours' states, so its weight at the Fermi level can be too high.", "These states are calculated without spin–orbit coupling, which would split Ba 5p and Pb 6p."], "caution": "The crystal's structure or ground state is in some doubt; see the notes after the results.", "structure": {"cell": {"a": 21.093, "b": 7.249, "c": 7.02, "beta": 95.08}, "sites": [["K", "8f", 0.1989, 0.0761, 0.1834], ["Ba", "4e", 0, 0.2754, 0.25], ["Pb", "8f", 0.0734, 0.222, 0.7779], ["Pb", "8f", 0.1479, 0.4765, 0.5217]], "relaxed_in": "r²SCAN", "starting_structure": "a calculated one from the Alexandria database"}, "values": {"filled_shells": {"K 3p": {"electrons_per_atom": 6.0, "centre_eV": -15.66, "lower_mark_eV": -15.8, "upper_mark_eV": -15.6}, "Ba 5p": {"electrons_per_atom": 6.0, "centre_eV": -14.34, "lower_mark_eV": -14.4, "upper_mark_eV": -14.3}, "Pb 6s": {"electrons_per_atom": 1.7, "centre_eV": -8.31, "lower_mark_eV": -10.1, "upper_mark_eV": -5.5}, "Pb 6p": {"electrons_per_atom": 2.9, "centre_eV": -1.71, "lower_mark_eV": -5.9, "upper_mark_eV": -0.7}}, "states_at_the_fermi_level_per_eV_per_atom": 0.08, "mean_states_per_eV_per_atom_in_ranges_from_the_fermi_level": {"−1.5 to 0 eV": 0.61, "−0.3 to 0 eV": 0.1, "0 to 0.3 eV": 0.17, "0 to 1.5 eV": 0.44}, "shares_at_the_fermi_level_percent": {"Pb 6p": 72, "Ba 5d": 13, "Pb 6s": 8, "the rest": 7}, "states_at_the_fermi_level_per_eV_per_atom_of_its_element": {"Ba 5d": 0.074, "Pb 6s": 0.011, "Pb 6p": 0.1}}, "ground_state": {"method": "r²SCAN", "program": "our DFT code", "energy_above_hull_meV_per_atom": 17, "magnetic_order": "none"}, "notes_on_the_results": {"notes": ["Within 1.5 eV of the Fermi level the density of states, per eV and atom and averaged over about 0.1 eV, is highest (1.00) at −1.20 eV. It stays above half of that from −1.98 to −0.58 eV, which reaches beyond those 1.5 eV. Within 1.5 eV of the Fermi level it is lowest (0.067) at −0.05 eV.", "The remaining notes are on the crystal's structure and ground state.", "The ground state's bands, in r²SCAN, touch or overlap only slightly, and that functional can close a real gap."]}, "run_times": {"this_property": ["Our DFT code, r²SCAN single point with density of states, 2 runs (14 atoms, 5×5×5 k-mesh, 10×10×10 k-mesh for the density of states): 2.8 to 3.8 min each on 16 vCPUs (Intel Xeon).", "Of these, the runs added for the analysis of the shells (methods run: r²SCAN) used 61 vCPU-minutes.", "Of these, the runs added for the analysis of the Fermi level (methods run: r²SCAN) used 45 vCPU-minutes.", "A calculation may also rest on runs that weren't added for it."]}}